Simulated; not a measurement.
{"formula": "PdPt9Ga2", "space_group": "P4/mmm", "property": "plasma frequency and Fermi velocity", "method": {"name": "r²SCAN", "program": "The DFT code and BoltzTraP2 26.3.1", "known_error": "In our tests on 28 metals, its plasma frequencies missed the measured ones by 13% in the median and were mostly too high, most of all in the magnets Fe and FeSn, at 1.7 and 2.6 times the measured."}, "notes": ["BoltzTraP2 interpolated the bands from 5000 irreducible k-points. The sums over the Fermi surface are at 300 K, without spin–orbit coupling. The plasma frequency is Drude's, unscreened. All electrons are taken to have one mean free path λ, which isn't calculated. Correlations that make electrons heavier are left out."], "structure": {"cell": {"a": 3.933, "c": 11.651}, "sites": [["Pd", "1a", 0, 0, 0], ["Pt", "1c", 0.5, 0.5, 0], ["Pt", "2e", 0, 0.5, 0.5], ["Pt", "2h", 0.5, 0.5, 0.3355], ["Pt", "4i", 0, 0.5, 0.1708], ["Ga", "2g", 0, 0, 0.3309]], "relaxed_in": "r²SCAN", "starting_structure": "a calculated one from the Alexandria database"}, "values": {"plasma_frequency_eV": 4.08, "rms_fermi_velocity_1e5_m_per_s": 3.26, "resistivity_times_mean_free_path_1e-16_ohm_m2": 10.4, "lowest_plasma_frequency_eV": 3.57, "highest_plasma_frequency_eV": 4.31, "resistivity_times_mean_free_path_along_best_axis_1e-16_ohm_m2": 9.53, "resistivity_times_mean_free_path_along_worst_axis_1e-16_ohm_m2": 12.6}, "ground_state": {"method": "r²SCAN", "program": "dft", "energy_above_hull_meV_per_atom": 26, "magnetic_order": "none"}, "notes_on_the_results": {"notes": ["The plasma frequency is 4.31 eV in the ab plane and 3.57 along c, with a root mean square of 4.08. On their own k-mesh, these sums have 0.90 states per eV and atom at the Fermi level.", "The resistivity times λ is 9.53 × 10⁻¹⁶ Ω m² in the ab plane and 12.6 along c, with a harmonic mean of 10.4."]}, "run_times": {"this_property": ["r²SCAN single point with band energies (12 atoms, 256 k-points, bands at 56 k-points): 23 s on 4 vCPUs (AMD EPYC).", "r²SCAN single point with band energies, 16 runs (12 atoms, 256 k-points): from 8 s (bands at 126 k-points) to 39 s (bands at 833 k-points) on 16 vCPUs, summing to 5.5 min.", "BoltzTraP2, band interpolation and Boltzmann transport, 5 runs (12 atoms, 9 bands): from 4 s (300 irreducible k-points) to 25 s (1,800 irreducible k-points) on 4 vCPUs (AMD EPYC), summing to 48 s.", "BoltzTraP2, band interpolation and Boltzmann transport (12 atoms, 9 bands, 5,000 irreducible k-points): 2.0 min on 32 vCPUs (Intel Xeon).", "Together these used 2.6 vCPU-hours."]}}